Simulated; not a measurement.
{"formula": "Na2CaPbCl6", "space_group": "R3", "property": "orbital make-up of the electronic states", "method": {"name": "r²SCAN+rVV10, with Löwdin's projections of the states", "program": "our DFT code", "known_error": "In our tests on 61 crystals, our DFT code and VASP agreed within 0.05 eV on a centre and 1 point on a share nine times in ten, but another choice of orbitals often changes a share by 10 to 60% of itself, and typically moves a centre by 0.1 eV, or by 0.3 for an early metal's d and 0.7 for a metal's p."}, "notes": ["Our DFT code projects the states on free atoms' orbitals, made orthogonal by Löwdin's method, and our own script averages over energy, so counts and shares are approximate.", "A shell's centre is the mean energy of the middle 80% of its filled states, over all its element's atoms, and its marks are the means around their 10% and 90% points. Its count includes its share of the bonds, so a formally empty shell has one too.", "Energies are from the valence-band top, and states are counted down to −17 eV. A shell may have gaps between its marks, so its centre is a mean and needn't be a level. Weight in a distant band can pull a mark far out, and the centre too.", "The shares of the highest filled and the lowest empty state are means over any states that are degenerate with them. Those within 0.3 eV can differ, since a flatter band nearby can outweigh that state.", "The rest of the states lies in shells that aren't named, such as most elements' outer s, or in no orbital, as between the atoms. Most metals' empty p shells aren't projected on, so their neighbours' counts and shares take in part of that weight.", "The empty d shell of Ca is projected on for the shares, and not for the counts.", "The d shell of Ca is wide enough to take in part of the neighbours' states, so its weight in the filled states can be too high.", "These states are calculated without spin–orbit coupling, which would split Pb 6p.", "The remaining notes are on the crystal's structure and ground state.", "Without spin–orbit coupling, the gap in r²SCAN+rVV10 of a halide of Tl or Pb is typically about 10% too narrow.", "With spin–orbit coupling a gap in r²SCAN+rVV10 is usually too narrow, so it needn't be nearer the real one than the gap without."], "structure": {"cell": {"a": 7.03, "c": 18.777}, "sites": [["Na", "3a", 0, 0, 0], ["Na", "3a", 0, 0, 0.4954], ["Ca", "3a", 0, 0, 0.6953], ["Pb", "3a", 0, 0, 0.2001], ["Cl", "9b", 0.0195, 0.3053, 0.5986], ["Cl", "9b", 0.0245, 0.6704, 0.7631]], "relaxed_in": "r²SCAN+rVV10", "starting_structure": "a calculated one from the Alexandria database"}, "values": {"filled_shells": {"Pb 6s": {"electrons_per_atom": 2.0, "centre_eV": -5.63, "lower_mark_eV": -7.1, "upper_mark_eV": -0.1}, "Pb 6p": {"electrons_per_atom": 1.2, "centre_eV": null, "lower_mark_eV": null, "upper_mark_eV": -1.7}, "Cl 3p": {"electrons_per_atom": 5.7, "centre_eV": -1.55, "lower_mark_eV": -2.6, "upper_mark_eV": -0.8}}, "shares_within_0.3_eV_of_the_valence_band_top_percent": {"Cl 3p": 79, "Pb 6s": 18, "Ca 3d": 2, "the rest": 1}, "shares_within_0.3_eV_of_the_conduction_band_bottom_percent": {"Pb 6p": 68, "Cl 3p": 12, "Ca 3d": 4, "the rest": 15}, "shares_of_the_highest_filled_state_percent": {"Cl 3p": 78, "Pb 6s": 20, "Ca 3d": 1, "the rest": 1}, "shares_of_the_lowest_empty_state_percent": {"Pb 6p": 68, "Cl 3p": 12, "the rest": 20}}, "ground_state": {"method": "r²SCAN+rVV10", "program": "our DFT code", "energy_above_hull_meV_per_atom": 32, "magnetic_order": "none"}, "notes_on_the_results": {"notes": ["Part of Pb 6p lies far down, among the s bands, which pull its lower mark down to −13.7 eV, and can pull its centre too, which comes out at −4.11 eV, so neither is given as a value."]}, "run_times": {"this_property": ["Our DFT code, r²SCAN+rVV10 single point with density of states, 2 runs (10 atoms, 5×5×5 k-mesh, 10×10×10 k-mesh for the density of states): 25 to 38 s each on 16 vCPUs.", "Of these, the runs added for the analysis of the shells (methods run: r²SCAN+rVV10) used 6.7 vCPU-minutes.", "Of these, the runs added for the analysis of the band edges (methods run: r²SCAN+rVV10) used 10 vCPU-minutes.", "A calculation may also rest on runs that weren't added for it."]}}